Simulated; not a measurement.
{"material": "TiSi on GaN(000-1)", "family": "contacts to nitride semiconductors", "design": {"semiconductor": "GaN", "face": "(000-1)", "contact": "TiSi"}, "name": "TiSi on GaN(000-1)", "semiconductor": "GaN", "semiconductor_face": "(000-1)", "contact": "TiSi", "contact_structure": "FeB type", "contact_space_group": "Pnma", "spin": "none, so any magnetic order is left out", "terminating_element": null, "segregated_element": null, "method": "Periodic cells of alternating semiconductor and contact, each with two interfaces and its own orientation of the contact, which takes the strain. The learned potential PET-MAD chose each cell's endings and arrangement. Our DFT code then relaxed all but the semiconductor's middle in r²SCAN (PAW, 480 eV). A barrier joins r²SCAN's Fermi level to the bulk's HSE06 band edges through the electrostatic potential in that middle, with spin–orbit coupling in the valence edge. It is the named face's, and the interface energy is the mean of that face's and the opposite one's. The interface energy is against the bulk semiconductor and the strained contact, whose strain energy is the learned potential's, at the chemical potentials given, and against the pure element for any added atoms. A relaxation has settled once its forces are under 0.12 eV/Å and the next step promises under 0.03 eV, or once they are under 0.35 eV/Å and two steps have gained under 0.03 eV.", "check_against_measurements": {"summary": "This method failed its comparison with measurements on such contacts. Against published electron barriers of 13 contacts on GaN and AlN, it was 1.16 eV off (root mean square), though studies of n-type and p-type layers differ by more than that among themselves. Within one study, the difference between two contacts was 1.00 eV off, which is worse than the 0.42 eV of predicting none. AlGaN₂, BN, most compounds and interface energies are unchecked. That comparison came before the search was made to favour stoichiometric faces, and a rerun of most of its cases was still worse than predicting none. The calculated gaps of GaN and AlN are 3.15 and 5.61 eV, against a measured 3.43 (Liu et al., MRS Proceedings) and 6.02 (Physical Review B 82, 075208, 2010). So these values are this method's, and aren't known to be a real contact's.", "properties": {}}, "notes": ["with one cell, the barrier is that of the arrangement found, and another search could give a different one", "on this polar face the barrier is rough, as the potential's slope in the semiconductor's middle is followed in a straight line to the face", "every interface is clean and at 0 K; the search lets the outer 3 to 4 Å of each crystal mix, which for a reactive metal can take up most or all of the contact, as that may be only 11 Å thick", "the search is short and can miss the lowest arrangement, and the barriers have no image lowering or band bending", "the k-mesh is shifted to leave out the zone's centre, so states at a band's very edge aren't sampled; a negative barrier means that the Fermi level lies in the band, and its size is rough", "VASP supplied the band edges' small steps from the k-mesh to the true extrema, and the spin–orbit shift", "the search could add or remove outer atoms, so the element that meets the contact needn't be the one that usually ends this face"], "caution": "Some of these results are doubtful; see the notes after them.", "electron_barrier_eV": 0.24, "hole_barrier_eV": 2.91, "hse06_band_gap_eV": 3.15, "interface_energy_J_per_m2": 0.16, "values_are": "means over the cells", "cells_without_a_result": 0, "barrier_standard_error_eV": 0.27, "barrier_standard_error_is": "from the 0.27 eV by which such a contact's cells usually scatter", "chemical_potentials_against_the_elements_eV": {"Ga": -0.65, "N": -0.65, "Ti": -0.8, "Si": -0.8}, "cells": [{"contact_face": "(100)", "contact_strains_percent": [4.3, -6.9], "area_angstrom2": 70.4, "formula": "Ga71N80Si40Ti49", "electron_barrier_eV": 0.24, "hole_barrier_eV": 2.91, "interface_energy_J_per_m2": 0.16, "rough_electron_barrier_at_the_opposite_face_eV": 0.45, "k_mesh": [4, 2, 1], "largest_force_eV_per_angstrom": 0.072, "relaxation_settled": true, "thickest_mixed_layer_angstrom": 0.8, "contact_atoms": 89, "contact_atoms_over_3.6_angstrom_from_the_semiconductors": 62, "structure_from_the_learned_potential": {"lattice_angstrom": [[-3.188, 5.523, 0.0], [-7.971, -8.284, 0.0], [-1.289, 0.121, 43.201]], "species": ["Si", "Si", "Si", "Si", "Si", "Si", "Si", "Si", "Ti", "Ti", "Ti", "Ti", "Ti", "Ti", "Ti", "Ti", "N", "N", "N", "N", "N", "N", "N", "N", "Ga", "Ga", "Ga", "Ga", "Ga", "Ga", "Ga", "Ga", "N", "N", "N", "N", "N", "N", "N", "N", "Ga", "Ga", "Ga", "Ga", "Ga", "Ga", "Ga", "Ga", "N", "N", "N", "N", "N", "N", "N", "N", "Ga", "Ga", "Ga", "Ga", "Ga", "Ga", "Ga", "Ga", "N", "N", "N", "N", "N", "N", "N", "N", "Ga", "Ga", "Ga", "Ga", "Ga", "Ga", "Ga", "Ga", "N", "N", "N", "N", "N", "N", "N", "N", "Ga", "Ga", "Ga", "Ga", "Ga", "Ga", "Ga", "Ga", "N", "N", "N", "N", "N", "N", "N", "N", "Ga", "Ga", "Ga", "Ga", "Ga", "Ga", "Ga", "Ga", "N", "N", "N", "N", "N", "N", "N", "N", "Ga", "Ga", "Ga", "Ga", "Ga", "Ga", "Ga", "Ga", "N", "N", "N", "N", "N", "N", "N", "N", "Ga", "Ga", "Ga", "Ga", "Ga", "Ga", "Ga", "Ga", "N", "N", "N", "N", "N", "N", "N", "N", "Ga", "Ga", "Ga", "Ga", "Ga", "Ti", "Ga", "Ga", "N", "N", "N", "N", "N", "N", "N", "N", "Ti", "Ti", "Ti", "Ti", "Ti", "Ti", "Ti", "Ti", "Si", "Si", "Si", "Si", "Si", "Si", "Si", "Si", "Ti", "Ti", "Ti", "Ti", "Ti", "Ti", "Ti", "Ti", "Si", "Si", "Si", "Si", "Si", "Si", "Si", "Si", "Ti", "Ti", "Ti", "Ti", "Ti", "Ti", "Ti", "Ti", "Si", "Si", "Si", "Si", "Si", "Si", "Si", "Si", "Ti", "Ti", "Ti", "Ti", "Ti", "Ti", "Ti", "Ti", "Si", "Si", "Si", "Si", "Si", "Si", "Si", "Si", "Ti", "Ti", "Ti", "Ti", "Ti", "Ti", "Ti", "Ti"], "cartesian_positions_angstrom": [[-3.932, 3.42, -15.794], [-4.962, -0.295, -15.681], [-7.503, -7.007, -15.674], [-6.152, -3.729, -15.668], [-4.028, -2.67, -15.402], [-8.507, -0.567, -15.345], [-3.197, 1.178, -15.343], [-9.887, -3.772, -15.352], [-6.385, -1.792, -13.778], [-7.897, -4.563, -13.722], [-1.516, 0.944, -13.445], [-4.831, -4.541, -13.379], [-9.51, -1.866, -13.358], [-4.778, 0.886, -13.293], [-3.124, 3.618, -13.285], [-3.241, -1.815, -13.242], [-7.885, -2.815, -12.737], [-6.422, -0.013, -12.675], [-9.454, -5.578, -12.658], [-6.42, -5.492, -12.624], [-4.823, 2.747, -12.601], [-3.201, 5.466, -12.601], [-4.852, -2.668, -12.58], [-3.147, 0.042, -12.571], [-7.942, -2.778, -10.741], [-6.399, -0.016, -10.69], [-6.389, -5.514, -10.675], [-9.524, -5.536, -10.669], [-4.812, -2.742, -10.638], [-3.184, 5.509, -10.637], [-4.791, 2.75, -10.619], [-3.172, 0.007, -10.604], [-9.545, -1.852, -10.098], [-3.172, 3.654, -10.069], [-4.788, -4.597, -10.066], [-4.799, 0.902, -10.055], [-7.968, -4.593, -10.055], [-3.192, -1.843, -10.036], [-6.403, -1.835, -10.048], [-1.577, 0.919, -10.029], [-9.554, -1.847, -8.102], [-4.785, -4.604, -8.087], [-7.968, -4.599, -8.084], [-6.389, -1.841, -8.08], [-3.18, 3.67, -8.077], [-4.792, 0.911, -8.07], [-3.192, -1.845, -8.06], [-1.586, 0.919, -8.06], [-11.148, -2.77, -7.476], [-6.377, -5.531, -7.478], [-4.78, 2.755, -7.469], [-3.189, 0.0, -7.465], [-4.791, -2.764, -7.469], [-9.558, -5.524, -7.463], [-6.384, -0.003, -7.464], [-7.974, -2.765, -7.464], [-7.972, -2.762, -5.498], [-6.379, -0.0, -5.496], [-4.78, 2.76, -5.497], [-6.376, -5.525, -5.505], [-4.786, -2.763, -5.498], [-3.188, -0.0, -5.494], [-9.562, -5.522, -5.495], [0.006, -0.002, -5.502], [-9.566, -1.842, -4.878], [-4.785, -4.604, -4.879], [-3.189, -1.843, -4.88], [-7.969, -4.604, -4.878], [-6.378, -1.841, -4.877], [-4.783, 0.919, -4.878], [-3.187, 3.68, -4.878], [-1.591, 0.918, -4.88], [-9.565, -1.841, -2.917], [-4.783, -4.602, -2.917], [-3.188, -1.841, -2.917], [-7.971, -4.602, -2.917], [-6.377, -1.841, -2.917], [-4.783, 0.92, -2.917], [-3.188, 3.682, -2.917], [-1.594, 0.92, -2.917], [-7.971, -2.761, -2.277], [-6.377, 0.0, -2.277], [-4.783, 2.761, -2.277], [-6.377, -5.522, -2.277], [-4.783, -2.761, -2.277], [-3.188, 0.0, -2.277], [-9.565, -5.522, -2.277], [0.0, 0.0, -2.277], [-7.971, -2.761, -0.32], [-6.377, 0.0, -0.32], [-4.783, 2.761, -0.32], [-6.377, -5.522, -0.32], [-4.783, -2.761, -0.32], [-3.188, 0.0, -0.32], [-9.565, -5.522, -0.32], [0.0, 0.0, -0.32], [-9.565, -1.841, 0.32], [-4.783, -4.602, 0.32], [-3.188, -1.841, 0.32], [-7.971, -4.602, 0.32], [-6.377, -1.841, 0.32], [-4.783, 0.92, 0.32], [-3.188, 3.682, 0.32], [-1.594, 0.92, 0.32], [-9.565, -1.841, 2.277], [-4.783, -4.602, 2.277], [-3.188, -1.841, 2.277], [-7.971, -4.602, 2.277], [-6.377, -1.841, 2.277], [-4.783, 0.92, 2.277], [-3.188, 3.682, 2.277], [-1.594, 0.92, 2.277], [-7.971, -2.761, 2.917], [-6.377, 0.0, 2.917], [-4.783, 2.761, 2.917], [-6.377, -5.522, 2.917], [-4.783, -2.761, 2.917], [-3.188, 0.0, 2.917], [-9.565, -5.522, 2.917], [0.0, 0.0, 2.917], [-7.962, -2.764, 4.86], [-6.376, 0.002, 4.859], [-4.788, 2.766, 4.851], [-6.374, -5.516, 4.85], [-4.784, -2.754, 4.851], [-3.192, 0.006, 4.852], [-9.56, -5.523, 4.854], [-0.001, 0.008, 4.853], [-9.563, -1.837, 5.504], [-4.784, -4.592, 5.514], [-3.192, -1.834, 5.52], [-7.969, -4.61, 5.527], [-6.371, -1.838, 5.529], [-4.782, 0.929, 5.522], [-3.189, 3.685, 5.502], [-1.599, 0.919, 5.528], [-3.191, 3.684, 7.414], [-9.536, -1.824, 7.422], [-4.778, -4.579, 7.441], [-3.21, -1.826, 7.446], [-4.791, 0.932, 7.45], [-1.622, 0.912, 7.456], [-7.96, -4.623, 7.462], [-6.361, -1.839, 7.468], [-7.974, -2.772, 8.073], [-6.386, 0.018, 8.094], [-4.791, 2.795, 8.097], [-1.626, 2.756, 8.103], [-11.143, -2.754, 8.118], [-6.341, -5.53, 8.13], [-3.212, -0.002, 8.146], [-4.762, -2.757, 8.167], [-7.972, -2.811, 9.984], [-4.764, 2.833, 9.996], [-6.398, 0.034, 10.005], [-1.63, 2.74, 10.016], [-6.267, -5.536, 10.07], [-11.097, -2.733, 10.072], [-3.261, 0.022, 10.082], [-4.753, -2.738, 10.123], [-7.953, -4.662, 10.522], [-6.402, -1.828, 10.546], [-1.605, 0.894, 10.686], [-4.831, 0.988, 10.683], [-9.511, -1.865, 10.784], [-3.212, 3.713, 10.842], [-4.736, -4.56, 10.864], [-3.15, -1.812, 10.956], [-1.378, -0.53, 12.301], [-5.753, 1.789, 12.327], [-8.014, -5.125, 12.408], [-6.758, -1.784, 12.457], [-2.778, 2.532, 12.804], [-9.504, -2.324, 12.904], [-5.156, -4.528, 12.961], [-3.957, -1.178, 13.053], [-8.699, -6.968, 13.976], [-6.245, 0.007, 14.055], [-7.484, -3.467, 14.114], [-5.046, 3.378, 14.12], [-4.231, 1.09, 14.431], [-3.071, 4.555, 14.453], [-6.695, -5.839, 14.536], [-5.474, -2.419, 14.595], [-9.01, -4.823, 15.514], [-7.783, -1.319, 15.535], [-2.205, 0.023, 15.518], [-3.392, -3.439, 15.55], [-7.393, -7.574, 16.357], [-6.194, -4.141, 16.418], [-3.784, 2.783, 16.363], [-4.978, -0.638, 16.369], [-8.294, -3.069, 17.327], [-7.088, 0.377, 17.36], [-1.508, 1.758, 17.338], [-2.7, -1.687, 17.342], [-10.208, -4.216, 17.892], [-9.012, -0.778, 17.907], [-3.428, 0.619, 17.9], [-4.623, -2.831, 17.904], [-7.917, -5.241, 18.835], [-6.723, -1.8, 18.843], [-1.138, -0.408, 18.836], [-5.521, 1.665, 18.838], [-9.513, -2.488, 19.733], [-5.127, -4.555, 19.736], [-2.738, 2.356, 19.729], [-3.934, -1.096, 19.733], [-7.412, -3.531, 20.668], [-6.217, -0.076, 20.67], [-8.612, -6.974, 20.666], [-5.028, 3.382, 20.671], [-3.11, 4.53, 21.236], [-6.692, -5.836, 21.238], [-4.305, 1.083, 21.241], [-5.496, -2.383, 21.244], [-8.982, -4.8, 22.172], [-7.785, -1.368, 22.176], [-2.209, 0.037, 22.173], [-3.404, -3.429, 22.185], [-7.391, -7.572, 23.074], [-6.191, -4.136, 23.071], [-3.813, 2.816, 23.07], [-4.999, -0.658, 23.061], [-8.268, -3.086, 24.016], [-7.09, 0.354, 24.009], [-1.51, 1.794, 24.0], [-2.726, -1.664, 24.015], [-10.203, -4.205, 24.567], [-9.006, -0.806, 24.563], [-3.435, 0.664, 24.54], [-4.629, -2.855, 24.563], [-7.906, -5.264, 25.542], [-6.72, -1.838, 25.576], [-1.138, -0.35, 25.487], [-5.545, 1.672, 25.496], [-9.492, -2.525, 26.398], [-5.134, -4.648, 26.338], [-2.799, 2.418, 26.363], [-4.013, -1.004, 26.278]]}, "structure_relaxed_in_r2scan": {"lattice_angstrom": [[-3.188, 5.523, 0.0], [-7.971, -8.284, 0.0], [-1.28, 0.016, 43.118]], "species": ["Si", "Si", "Si", "Si", "Si", "Si", "Si", "Si", "Ti", "Ti", "Ti", "Ti", "Ti", "Ti", "Ti", "Ti", "N", "N", "N", "N", "N", "N", "N", "N", "Ga", "Ga", "Ga", "Ga", "Ga", "Ga", "Ga", "Ga", "N", "N", "N", "N", "N", "N", "N", "N", "Ga", "Ga", "Ga", "Ga", "Ga", "Ga", "Ga", "Ga", "N", "N", "N", "N", "N", "N", "N", "N", "Ga", "Ga", "Ga", "Ga", "Ga", "Ga", "Ga", "Ga", "N", "N", "N", "N", "N", "N", "N", "N", "Ga", "Ga", "Ga", "Ga", "Ga", "Ga", "Ga", "Ga", "N", "N", "N", "N", "N", "N", "N", "N", "Ga", "Ga", "Ga", "Ga", "Ga", "Ga", "Ga", "Ga", "N", "N", "N", "N", "N", "N", "N", "N", "Ga", "Ga", "Ga", "Ga", "Ga", "Ga", "Ga", "Ga", "N", "N", "N", "N", "N", "N", "N", "N", "Ga", "Ga", "Ga", "Ga", "Ga", "Ga", "Ga", "Ga", "N", "N", "N", "N", "N", "N", "N", "N", "Ga", "Ga", "Ga", "Ga", "Ga", "Ga", "Ga", "Ga", "N", "N", "N", "N", "N", "N", "N", "N", "Ga", "Ga", "Ga", "Ga", "Ga", "Ti", "Ga", "Ga", "N", "N", "N", "N", "N", "N", "N", "N", "Ti", "Ti", "Ti", "Ti", "Ti", "Ti", "Ti", "Ti", "Si", "Si", "Si", "Si", "Si", "Si", "Si", "Si", "Ti", "Ti", "Ti", "Ti", "Ti", "Ti", "Ti", "Ti", "Si", "Si", "Si", "Si", "Si", "Si", "Si", "Si", "Ti", "Ti", "Ti", "Ti", "Ti", "Ti", "Ti", "Ti", "Si", "Si", "Si", "Si", "Si", "Si", "Si", "Si", "Ti", "Ti", "Ti", "Ti", "Ti", "Ti", "Ti", "Ti", "Si", "Si", "Si", "Si", "Si", "Si", "Si", "Si", "Ti", "Ti", "Ti", "Ti", "Ti", "Ti", "Ti", "Ti"], "cartesian_positions_angstrom": [[-3.962, 3.523, -15.763], [-5.016, -0.142, -15.683], [-7.521, -6.948, -15.662], [-6.204, -3.655, -15.673], [-4.19, -2.502, -15.427], [-8.529, -0.497, -15.358], [-3.202, 1.267, -15.334], [-9.874, -3.731, -15.365], [-6.379, -1.73, -13.869], [-7.887, -4.523, -13.816], [-1.487, 0.971, -13.502], [-4.861, -4.506, -13.37], [-9.505, -1.874, -13.373], [-4.74, 0.885, -13.275], [-3.101, 3.579, -13.341], [-3.214, -1.796, -13.304], [-7.903, -2.795, -12.754], [-6.438, 0.036, -12.684], [-9.463, -5.59, -12.652], [-6.402, -5.492, -12.635], [-4.827, 2.757, -12.603], [-3.198, 5.458, -12.63], [-4.81, -2.652, -12.592], [-3.144, 0.031, -12.559], [-7.944, -2.778, -10.787], [-6.408, -0.012, -10.728], [-6.393, -5.514, -10.706], [-9.524, -5.542, -10.702], [-4.804, -2.735, -10.673], [-3.189, 5.502, -10.685], [-4.792, 2.753, -10.648], [-3.172, 0.002, -10.622], [-9.55, -1.854, -10.098], [-3.17, 3.654, -10.061], [-4.793, -4.592, -10.06], [-4.8, 0.904, -10.05], [-7.97, -4.59, -10.058], [-3.188, -1.843, -10.019], [-6.402, -1.833, -10.057], [-1.574, 0.915, -10.024], [-9.554, -1.849, -8.13], [-4.786, -4.602, -8.108], [-7.968, -4.597, -8.108], [-6.389, -1.84, -8.107], [-3.177, 3.669, -8.099], [-4.792, 0.911, -8.091], [-3.19, -1.846, -8.073], [-1.582, 0.917, -8.079], [-11.146, -2.771, -7.466], [-6.378, -5.532, -7.474], [-4.777, 2.755, -7.457], [-3.188, 0.001, -7.454], [-4.793, -2.762, -7.46], [-9.556, -5.525, -7.456], [-6.384, -0.002, -7.457], [-7.973, -2.763, -7.461], [-7.973, -2.764, -5.51], [-6.382, -0.003, -5.506], [-4.781, 2.757, -5.504], [-6.378, -5.529, -5.517], [-4.789, -2.765, -5.507], [-3.19, -0.002, -5.502], [-9.562, -5.525, -5.505], [0.006, -0.005, -5.511], [-9.565, -1.843, -4.869], [-4.787, -4.606, -4.87], [-3.19, -1.845, -4.871], [-7.969, -4.604, -4.87], [-6.38, -1.843, -4.868], [-4.785, 0.917, -4.868], [-3.187, 3.678, -4.869], [-1.591, 0.916, -4.871], [-9.565, -1.841, -2.917], [-4.783, -4.602, -2.917], [-3.188, -1.841, -2.917], [-7.971, -4.602, -2.917], [-6.377, -1.841, -2.917], [-4.783, 0.92, -2.917], [-3.188, 3.682, -2.917], [-1.594, 0.92, -2.917], [-7.971, -2.761, -2.277], [-6.377, 0.0, -2.277], [-4.783, 2.761, -2.277], [-6.377, -5.522, -2.277], [-4.783, -2.761, -2.277], [-3.188, 0.0, -2.277], [-9.565, -5.522, -2.277], [0.0, 0.0, -2.277], [-7.971, -2.761, -0.32], [-6.377, 0.0, -0.32], [-4.783, 2.761, -0.32], [-6.377, -5.522, -0.32], [-4.783, -2.761, -0.32], [-3.188, 0.0, -0.32], [-9.565, -5.522, -0.32], [0.0, 0.0, -0.32], [-9.565, -1.841, 0.32], [-4.783, -4.602, 0.32], [-3.188, -1.841, 0.32], [-7.971, -4.602, 0.32], [-6.377, -1.841, 0.32], [-4.783, 0.92, 0.32], [-3.188, 3.682, 0.32], [-1.594, 0.92, 0.32], [-9.565, -1.841, 2.277], [-4.783, -4.602, 2.277], [-3.188, -1.841, 2.277], [-7.971, -4.602, 2.277], [-6.377, -1.841, 2.277], [-4.783, 0.92, 2.277], [-3.188, 3.682, 2.277], [-1.594, 0.92, 2.277], [-7.971, -2.761, 2.917], [-6.377, 0.0, 2.917], [-4.783, 2.761, 2.917], [-6.377, -5.522, 2.917], [-4.783, -2.761, 2.917], [-3.188, 0.0, 2.917], [-9.565, -5.522, 2.917], [0.0, 0.0, 2.917], [-7.968, -2.77, 4.879], [-6.379, -0.001, 4.873], [-4.787, 2.765, 4.866], [-6.378, -5.521, 4.868], [-4.786, -2.758, 4.864], [-3.192, 0.006, 4.867], [-9.561, -5.526, 4.872], [-0.003, 0.005, 4.868], [-9.567, -1.84, 5.501], [-4.786, -4.595, 5.501], [-3.193, -1.834, 5.501], [-7.971, -4.614, 5.528], [-6.374, -1.842, 5.515], [-4.784, 0.927, 5.507], [-3.186, 3.684, 5.496], [-1.598, 0.918, 5.523], [-3.181, 3.691, 7.437], [-9.551, -1.834, 7.447], [-4.781, -4.584, 7.451], [-3.21, -1.825, 7.449], [-4.79, 0.932, 7.458], [-1.612, 0.91, 7.483], [-7.962, -4.629, 7.496], [-6.363, -1.845, 7.477], [-7.972, -2.771, 8.062], [-6.384, 0.012, 8.063], [-4.789, 2.797, 8.063], [-1.622, 2.752, 8.118], [-11.153, -2.76, 8.11], [-6.34, -5.533, 8.123], [-3.213, -0.002, 8.122], [-4.761, -2.758, 8.136], [-7.974, -2.801, 10.004], [-4.773, 2.816, 9.984], [-6.393, 0.031, 10.005], [-1.632, 2.727, 10.078], [-6.25, -5.538, 10.102], [-11.089, -2.75, 10.129], [-3.273, 0.031, 10.093], [-4.748, -2.743, 10.138], [-7.934, -4.657, 10.504], [-6.387, -1.823, 10.532], [-1.622, 0.872, 10.692], [-4.846, 0.994, 10.632], [-9.514, -1.866, 10.758], [-3.231, 3.679, 10.81], [-4.71, -4.556, 10.822], [-3.142, -1.806, 10.893], [-1.385, -0.605, 12.244], [-5.815, 1.823, 12.319], [-7.99, -5.018, 12.399], [-6.748, -1.889, 12.449], [-2.76, 2.564, 12.809], [-9.483, -2.356, 12.944], [-5.168, -4.477, 13.047], [-3.949, -1.243, 13.116], [-8.683, -6.961, 13.924], [-6.24, -0.033, 14.042], [-7.474, -3.47, 14.204], [-5.026, 3.362, 14.128], [-4.224, 1.06, 14.397], [-3.058, 4.55, 14.453], [-6.689, -5.839, 14.544], [-5.476, -2.408, 14.654], [-9.004, -4.84, 15.537], [-7.782, -1.309, 15.554], [-2.194, 0.021, 15.509], [-3.384, -3.454, 15.546], [-7.392, -7.569, 16.342], [-6.188, -4.143, 16.443], [-3.776, 2.775, 16.349], [-4.98, -0.618, 16.384], [-8.298, -3.082, 17.34], [-7.086, 0.368, 17.376], [-1.505, 1.735, 17.341], [-2.692, -1.699, 17.341], [-10.222, -4.211, 17.871], [-9.024, -0.772, 17.895], [-3.435, 0.625, 17.878], [-4.629, -2.818, 17.885], [-7.936, -5.244, 18.834], [-6.737, -1.802, 18.842], [-1.152, -0.414, 18.838], [-5.531, 1.666, 18.838], [-9.524, -2.496, 19.707], [-5.136, -4.551, 19.711], [-2.75, 2.348, 19.699], [-3.94, -1.1, 19.706], [-7.42, -3.524, 20.656], [-6.226, -0.067, 20.658], [-8.62, -6.973, 20.652], [-5.036, 3.386, 20.66], [-3.112, 4.51, 21.196], [-6.693, -5.848, 21.194], [-4.305, 1.068, 21.201], [-5.498, -2.389, 21.2], [-8.975, -4.808, 22.134], [-7.78, -1.366, 22.143], [-2.204, 0.03, 22.14], [-3.402, -3.426, 22.151], [-7.391, -7.576, 23.022], [-6.182, -4.132, 23.014], [-3.813, 2.8, 23.028], [-4.998, -0.663, 23.016], [-8.27, -3.1, 23.958], [-7.09, 0.355, 23.968], [-1.515, 1.769, 23.955], [-2.727, -1.679, 23.971], [-10.203, -4.205, 24.488], [-9.013, -0.787, 24.496], [-3.44, 0.655, 24.493], [-4.641, -2.834, 24.511], [-7.914, -5.274, 25.476], [-6.749, -1.838, 25.502], [-1.132, -0.374, 25.426], [-5.539, 1.671, 25.441], [-9.501, -2.541, 26.309], [-5.16, -4.613, 26.275], [-2.777, 2.408, 26.291], [-4.021, -1.014, 26.24]]}}], "notes_on_the_results": {"known_limit": "This design's search didn't favour stoichiometric faces.", "notes": ["in cell 1 one or more of the contact's atoms have at least four N neighbours, as in their nitride, which the mixed layer's thickness can miss; the barrier is that of this reacted interface", "in cell 1 the two interfaces together hold much more N than the semiconductor's formula gives, as the search could add and remove atoms; a real contact with less N to draw on could have another barrier", "the chemical potentials given are in the middle of the range that the two crystals allow; the search could add or remove atoms at those, as if from a reservoir, and the interface energy includes what that gained; had the two crystals been their only source, with pure elements left over, the same cells would give about 1.6 J/m², or less if those elements reacted in turn", "at electron barriers under 0.29 eV the Fermi level is inside r²SCAN's own conduction band, whose electrons may hold the barrier up"]}, "run_times": ["structure search with the learned potential PET-MAD, 2 runs (208 to 240 atoms): 763 to 1,237 s each on 16 vCPUs (AMD EPYC).", "r²SCAN relaxation in our DFT code (240 atoms): 392 s on 16 vCPUs (Intel Xeon).", "r²SCAN single point in our DFT code (240 atoms): 1,246 s on 16 vCPUs (AMD EPYC)."]}